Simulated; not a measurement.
{"material": "amorphous In₇₇Zn₂₃ oxide", "nominal_atomic_percent": {"In": 32.29, "O": 58.07, "Zn": 9.64}, "how_its_cells_were_made": "The learned potential PET-MAD-S 1.6 cooled 6 melts of about 99 atoms (starting temperature 3100 to 3600 K) at 69 to 79 K/ps, with its pressure corrected to DFT's, to 45% of their starting temperature, and then to 300 K in a few ps. VASP, in r²SCAN+rVV10 without spin, then relaxed each glass's atoms and volume at 0 K. Springs kept the hot anions from pairing. So fast a quench leaves more disorder than a real glass has, and the composition may really crystallise or unmix.", "cell": "Number 2 of 6. One cell's values scatter about the glass's.", "atoms_in_the_cell": {"In": 32, "O": 57, "Zn": 9}, "structure": {"method": "A learned potential's quench, last relaxed in r²SCAN+rVV10 by our DFT code.", "cubic_cell_side_angstrom": 10.925, "positions_angstrom": {"In": [[10.38, 9.31, 5.52], [8.81, 8.71, 8.43], [4.93, 5.04, 7.6], [10.71, 6.47, 3.12], [6.31, 6.92, 9.93], [3.98, 1.56, 8.26], [10.51, 0.41, 2.41], [6.9, 5.44, 2.33], [3.66, 7.03, 1.35], [10.38, 1.32, 7.36], [1.12, 9.25, 8.25], [5.54, 10.26, 10.45], [7.97, 3.43, 7.95], [7.43, 2.54, 4.63], [9.49, 3.19, 2.08], [6.45, 3.01, 10.66], [1.84, 1.31, 4.74], [10.22, 5.97, 8.13], [4.23, 1.92, 2.28], [9.04, 5.63, 10.85], [7.07, 9.54, 5.08], [1.15, 1.81, 10.72], [4.6, 7.95, 6.34], [1.7, 4.1, 2.66], [8.93, 0.31, 10.44], [6.98, 0.37, 7.82], [3.58, 3.99, 10.4], [7.6, 5.84, 5.32], [8.4, 8.42, 2.28], [10.34, 3.88, 5.31], [1.76, 6.47, 5.91], [7.19, 0.4, 2.23]], "O": [[3.01, 8.8, 2.24], [8.89, 10.24, 1.36], [6.51, 9.46, 2.87], [1.73, 3.73, 0.52], [4.89, 8.22, 10.79], [8.9, 2.52, 6.27], [2.09, 8.92, 10.08], [10.54, 7.98, 7.35], [1.1, 5.23, 7.41], [8.19, 6.84, 9.01], [4.87, 3.42, 1.03], [5.01, 10.66, 8.46], [8.41, 9.93, 6.81], [10.31, 9.74, 9.6], [10.05, 1.8, 0.58], [7.57, 6.92, 0.83], [3.49, 3.72, 8.25], [10.36, 5.05, 1.53], [4.99, 6.2, 2.63], [8.86, 4.01, 3.9], [3.28, 1.76, 10.21], [1.11, 0.05, 0.96], [0.76, 2.51, 6.06], [10.79, 6.7, 10.14], [8.48, 6.61, 3.41], [7.81, 4.07, 0.97], [6.65, 7.6, 5.83], [5.98, 1.64, 3.36], [0.54, 10.59, 6.79], [0.84, 2.04, 8.72], [3.04, 6.05, 10.46], [9.33, 4.33, 9.21], [3.36, 1.41, 6.31], [6.18, 2.31, 8.62], [6.94, 1.04, 0.24], [0.84, 5.11, 4.39], [3.41, 0.52, 3.62], [6.36, 4.48, 4.14], [7.4, 9.83, 9.55], [4.99, 7.07, 8.22], [6.61, 0.8, 5.78], [10.68, 8.24, 1.93], [4.87, 9.58, 5.1], [8.72, 1.36, 8.64], [2.6, 8.04, 7.26], [9.36, 5.44, 6.32], [5.73, 4.87, 9.73], [1.84, 6.14, 2.07], [0.73, 7.8, 4.63], [8.75, 1.44, 3.16], [0.53, 2.39, 3.11], [3.87, 5.95, 5.75], [4.5, 10.89, 1.21], [0.63, 10.56, 4.04], [6.68, 4.5, 6.75], [8.91, 9.4, 4.12], [3.36, 3.39, 3.61]], "Zn": [[1.14, 5.66, 0.23], [2.77, 10.11, 0.7], [0.22, 8.59, 0.08], [3.36, 7.6, 9.26], [1.66, 3.42, 7.62], [4.51, 9.74, 3.07], [1.36, 8.97, 3.13], [4.74, 0.69, 5.19], [4.45, 4.94, 4.1]]}}, "density": {"method": "The volume that VASP's r²SCAN+rVV10 gave after the learned potential's quench.", "known_error": "It was 4% from the measured density (root mean square) in 45 oxide glasses and dense films.", "g_per_cm3": 6.59}, "thermal_conductivity": {"method": "Calculated by the harmonic theory of Allen and Feldman, in r²SCAN+rVV10 without spin, by our plane-wave PAW DFT code. That relaxed the cell's atoms again at its volume, to 0.003 eV/Å, and found its force constants by perturbation theory, at 500 eV and Γ. They were interpolated to 4×4×4 wavevectors, with the long-ranged forces of the Born charges. A mode's diffusivity sums its couplings to the others by the heat flux, and we gave that sum's delta function a Gaussian's standard deviation of 0.99 meV, which is four spacings of the lower half of the modes. The modes have Bose–Einstein statistics, and the structure is frozen at every temperature. Anharmonicity, the long free paths of sound waves, any electrons' heat and a film's interfaces are left out.", "known_error": "It usually reads low, and it failed its check on films. For about 55 bulk oxide glasses at room temperature, it gave a median 0.8 of the measured value, and 0.65 to 1.1 for eight in ten. About a quarter of those were measured as diffusivities, which we multiplied by our own heat capacities. For 19 oxide and nitride films the median was 0.8 too, but that range was 0.5 to 1.6, and it predicted the changes between one laboratory's films no better than assuming none. In–Zn and In–Ga–Zn oxides read 0.45 to 0.75, and no oxide of Hf or Zr could be checked. Other temperatures are nearly unchecked, and the cold values can be much lower still, as Si₃N₄'s was at 100 K.", "at_300_k_w_per_m_k": 0.797, "along_x_y_and_z_at_300_k_w_per_m_k": [0.815, 0.765, 0.81], "by_temperature_w_per_m_k": {"100 K": 0.456, "150 K": 0.594, "200 K": 0.689, "250 K": 0.753, "300 K": 0.797, "400 K": 0.849, "500 K": 0.876, "600 K": 0.892}}, "dielectric_response": {"method": "Perturbation theory in r²SCAN+rVV10 by our DFT code, on a shifted 2×2×2 mesh, with the ions' part from the harmonic modes at Γ. One soft mode can dominate that part in a cell.", "known_error": "These weren't themselves checked against measurements. In 356 oxide cells both constants were a median 2% above those of a method in VASP, whose static constant erred by about 25% against measured oxides. That one was 1.6 to 1.8 times too high for five of nine films with much La or Zr, and only 0.4 to 0.6 of the four highest measured constants, those of Nb₂O₅, SrTa₂O₆, LaLuO₃ and a bismuth borate.", "electronic_dielectric_constant": 4.49, "static_dielectric_constant": 15.7, "mean_born_charges_e": {"In": 3.2, "O": -2.14, "Zn": 2.19}}, "run_times": ["r²SCAN+rVV10 relaxation, perturbation theory with a field and Allen–Feldman sums in our DFT code (98 atoms): 613 s on 16 vCPUs (AMD EPYC)."]}